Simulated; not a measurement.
{"material": "amorphous SiO₂/largely crystalline HfO₂ with an oxide layer of 75% Ta and 25% Sn", "family": "dipole layers between amorphous silica and largely crystalline hafnia", "design": {"dopant": "Ta", "codopant": "Sn", "share": 25}, "added_cations_1e14_per_cm2": {"Sn": 1.81, "Ta": 5.44}, "method": "Learned potentials made this structure. NEP89 quenched the two films, and PET-MAD relaxed them, and then, with every mass set to 25 u, melted the middle of the stack at 5000 K, held it at 3200 K for 4.5 ps, cooled it to 1400 K in 9 ps and then to 100 K, and relaxed it. r²SCAN at 500 eV (PAW, Γ point, dipole correction) then relaxed it for up to 12 steps, towards 0.12 eV/Å. Atoms tagged 0 stayed where the potentials put them, and those tagged 2 moved as one body. The undoped stacks' and crystalline oxides' values were calculated beforehand in the DFT code, with the same PAW files. A threshold shift is the vacuum step of a blank, which is the same stack with a layer of HfO₂, less this stack's.", "check_against_measurements": "This method missed its check: for six elements, differences between mean shifts were 0.32 V off, where 0.25 was allowed and predicting no change gives 0.44. That supports a large change's direction, and not its size. The other quantities are unchecked. No measured shift was compared for Sn.", "limits": "There is no silicon channel, gate metal or fixed charge, and the layer was put at the interface by hand. The potentials have no explicit long-range electrostatics. PET-MAD's energies favour large dipoles more than r²SCAN's do, so it probably exaggerates differences between layers. The slab's free faces can set its gap. The melt's height is fixed by an assumed volume for each oxide, which the added thickness mostly repeats.", "note": "This is one small glass. Its step scatters from glass to glass by 0.6 to 1.2 V, depending on the layer, so only the mean of many is a prediction. A state's shares are as the DFT code divides it among the atoms, and another division would give other shares.", "zero_of_the_shifts": "The blank only adds HfO₂ to HfO₂, which should shift nothing, yet its vacuum step lies 0.26 ± 0.05 V from that of the stack with no layer, for an unknown cause. So the zero of these shifts is unsure by about that much, and those from the blank were mostly more negative than the measured ones. This layer's mean shift is negative from the blank and positive from the stack with no layer, so the calculation doesn't show which way it moves a threshold.", "threshold_shift_of_all_cells_V": {"mean": -0.155, "standard_error": 0.073, "cells": 118, "mean_from_the_stack_with_no_layer": 0.145}, "r2SCAN": {"vacuum_step_hafnia_less_silica_eV": -1.48, "slab_gap_eV": 2.046, "highest_filled_state_shares": {"O": 0.95, "Si": 0.0, "Hf": 0.03, "Ta": 0.01, "Sn": 0.01}, "lowest_empty_state_shares": {"O": 0.43, "Si": 0.0, "Hf": 0.01, "Ta": 0.27, "Sn": 0.28}, "threshold_shift_V": 0.25, "largest_force_left_eV_per_angstrom": 2.735, "dopants": {"Sn": {"effective_coordination_number": 4.43, "oxygen_bond_angstrom": 2.009, "share_of_its_oxygens_on_Si": 0.0, "share_of_its_oxygens_on_Hf": 0.56}, "Ta": {"effective_coordination_number": 5.02, "oxygen_bond_angstrom": 1.95, "share_of_its_oxygens_on_Si": 0.08, "share_of_its_oxygens_on_Hf": 0.62}}, "Si_O_Si_bridges": 47, "oxygens_on_one_Si": 2, "O_O_bonds": 0}, "structure_from_the_learned_potentials": {"cell_angstrom": [10.5, 10.5, 30.0], "elements": "O Si O O Si Si O O O O O Si O Si O Si O O Si O O O O Si Si O Si O Si O Si O O O Si Si O O Si O O O Si O Si O Si Si Si O O O Si Si O O O Si O O O O O O O Si O O O O O O O O O Hf Hf O O O O O O O O Hf O O O O O O O Hf O O O O O O Hf Hf O O O O Hf O Hf Hf O O O Hf Hf O O O O Hf O O O Hf O Hf O O O Hf Hf Hf O Hf O Hf O Hf Hf Hf Hf O O Hf O O Ta O Ta O O O O Ta O O O O Ta O O O Ta Ta O Sn O O Sn O O", "tags": "100000110010011000101101101111001010101110010001001100001110001000001010212211122222122112221212211112211111122111121221112122222222221111221111111111111111111111111111111", "positions_angstrom": [[8.386, 9.515, 9.809], [5.124, 1.172, 6.414], [5.323, 3.706, 8.752], [8.865, 1.651, 6.117], [7.66, 2.62, 6.636], [10.136, 1.412, 7.087], [7.4, 1.788, 12.512], [3.631, 0.576, 10.554], [8.237, 4.099, 6.384], [4.528, 6.225, 8.758], [0.204, 8.676, 12.465], [8.641, 9.618, 8.244], [7.549, 8.554, 5.392], [3.374, 1.146, 12.069], [5.949, 4.913, 14.449], [0.167, 6.698, 8.778], [8.772, 8.165, 7.542], [3.753, 8.69, 9.219], [2.881, 9.986, 9.622], [9.89, 0.076, 7.966], [9.828, 4.288, 10.338], [4.851, 1.008, 12.754], [0.75, 8.021, 7.982], [9.781, 7.558, 11.737], [1.706, 9.321, 12.277], [2.434, 0.303, 8.278], [7.276, 8.81, 10.761], [8.197, 7.945, 11.77], [2.275, 3.635, 11.061], [3.292, 4.457, 10.143], [5.025, 7.752, 8.803], [9.002, 6.321, 5.574], [6.046, 1.789, 10.446], [10.246, 2.674, 8.116], [8.997, 2.042, 12.497], [6.013, 2.256, 8.949], [9.467, 1.245, 13.811], [3.163, 4.462, 7.355], [10.285, 2.798, 9.806], [1.319, 4.58, 11.95], [6.5, 9.93, 11.592], [3.552, 1.296, 6.034], [1.809, 5.321, 7.053], [2.056, 0.393, 12.656], [9.44, 5.14, 6.602], [1.423, 5.681, 8.606], [2.34, 0.419, 6.668], [10.2, 4.67, 11.92], [8.935, 7.883, 5.934], [7.305, 10.165, 7.52], [1.795, 9.316, 10.631], [9.386, 3.599, 12.796], [4.047, 4.688, 8.747], [1.264, 8.144, 6.433], [5.156, 1.198, 8.052], [0.493, 4.634, 6.332], [6.226, 7.93, 9.896], [6.198, 0.994, 11.845], [9.541, 1.789, 10.909], [9.471, 5.82, 8.08], [0.996, 1.225, 6.262], [10.416, 8.448, 5.529], [9.803, 6.123, 12.472], [2.024, 6.709, 6.186], [6.22, 2.295, 5.924], [6.49, 9.203, 6.471], [7.465, 2.416, 8.24], [5.609, 8.139, 7.327], [10.269, 7.23, 10.223], [2.268, 9.375, 6.146], [1.378, 2.665, 10.107], [5.518, 10.246, 5.737], [4.446, 5.003, 24.558], [3.086, 4.994, 20.841], [6.931, 10.251, 22.79], [8.406, 3.252, 24.177], [9.32, 6.726, 20.157], [5.456, 8.534, 20.7], [0.338, 8.408, 20.913], [1.681, 3.248, 22.791], [4.448, 8.5, 24.554], [6.928, 3.253, 22.794], [9.653, 3.26, 22.59], [4.449, 1.502, 24.555], [0.935, 4.925, 15.248], [5.816, 5.003, 23.084], [4.406, 10.254, 22.597], [9.726, 7.416, 16.105], [6.27, 4.612, 17.111], [1.681, 6.748, 22.793], [2.006, 1.496, 24.605], [9.701, 1.504, 24.543], [8.341, 1.463, 20.266], [0.567, 4.999, 23.076], [7.744, 9.844, 18.714], [7.26, 8.503, 24.605], [2.005, 4.996, 24.606], [0.423, 1.716, 21.036], [2.403, 1.656, 17.167], [5.612, 1.407, 20.966], [1.654, 1.61, 19.328], [0.57, 8.498, 23.074], [4.402, 6.754, 22.599], [5.568, 5.088, 20.914], [2.916, 3.25, 19.124], [0.006, 5.985, 18.484], [6.842, 1.391, 18.845], [0.209, 5.005, 20.962], [6.068, 8.434, 18.456], [0.571, 1.498, 23.073], [7.261, 1.501, 24.604], [5.304, 10.441, 18.762], [0.393, 10.463, 19.218], [9.186, 9.898, 20.376], [4.314, 3.237, 20.531], [2.006, 8.5, 24.605], [0.323, 3.171, 18.966], [6.93, 6.751, 22.795], [1.683, 10.249, 22.788], [1.602, 4.899, 19.366], [1.474, 8.371, 17.426], [9.213, 10.288, 16.177], [9.699, 5.004, 24.55], [9.526, 3.162, 20.486], [9.701, 8.5, 24.545], [8.407, 6.75, 24.178], [4.401, 3.257, 22.599], [9.654, 6.753, 22.589], [7.259, 5.001, 24.608], [3.151, 3.248, 24.183], [8.407, 10.25, 24.175], [5.818, 1.501, 23.083], [9.657, 10.252, 22.589], [3.153, 10.248, 24.181], [2.928, 8.733, 20.69], [6.529, 5.196, 19.079], [3.071, 1.474, 20.8], [3.927, 6.851, 20.548], [3.153, 6.748, 24.183], [5.819, 8.502, 23.082], [4.229, 10.309, 20.53], [5.027, 6.68, 18.83], [2.218, 6.875, 19.413], [1.003, 6.418, 16.592], [8.273, 8.308, 20.957], [5.886, 3.176, 19.187], [8.882, 8.696, 17.113], [7.116, 8.24, 16.656], [8.996, 1.666, 15.755], [3.428, 10.396, 15.303], [3.109, 2.727, 12.084], [0.086, 2.498, 16.051], [7.607, 6.934, 18.85], [3.716, 8.466, 14.969], [2.198, 4.938, 17.422], [2.856, 10.314, 18.783], [5.366, 1.575, 16.88], [8.277, 4.779, 20.076], [1.476, 8.777, 19.216], [5.319, 7.836, 14.354], [2.7, 7.109, 15.585], [2.771, 8.55, 13.215], [5.754, 3.553, 15.687], [3.929, 0.377, 17.059], [3.87, 3.356, 15.462], [7.019, 6.695, 14.586], [8.205, 1.919, 17.514], [4.541, 8.922, 16.929], [1.955, 3.429, 16.103], [7.36, 2.583, 15.185], [9.798, 8.379, 18.809]]}, "structure_after_r2SCAN": {"cell_angstrom": [10.5, 10.5, 30.0], "elements": "O Si O O Si Si O O O O O Si O Si O Si O O Si O O O O Si Si O Si O Si O Si O O O Si Si O O Si O O O Si O Si O Si Si Si O O O Si Si O O O Si O O O O O O O Si O O O O O O O O O Hf Hf O O O O O O O O Hf O O O O O O O Hf O O O O O O Hf Hf O O O O Hf O Hf Hf O O O Hf Hf O O O O Hf O O O Hf O Hf O O O Hf Hf Hf O Hf O Hf O Hf Hf Hf Hf O O Hf O O Ta O Ta O O O O Ta O O O O Ta O O O Ta Ta O Sn O O Sn O O", "tags": "100000110010011000101101101111001010101110010001001100001110001000001010212211122222122112221212211112211111122111121221112122222222221111221111111111111111111111111111111", "positions_angstrom": [[8.383, 9.488, 9.811], [5.124, 1.172, 6.414], [5.323, 3.706, 8.752], [8.865, 1.651, 6.117], [7.66, 2.62, 6.636], [10.136, 1.412, 7.087], [7.425, 1.711, 12.488], [3.606, 0.547, 10.552], [8.237, 4.099, 6.384], [4.528, 6.225, 8.758], [0.354, 8.422, 12.513], [8.641, 9.618, 8.244], [7.549, 8.554, 5.392], [3.359, 1.057, 12.076], [6.683, 4.359, 13.689], [0.167, 6.698, 8.778], [8.772, 8.165, 7.542], [3.753, 8.69, 9.219], [2.86, 9.971, 9.595], [9.89, 0.076, 7.966], [9.751, 4.226, 10.327], [4.865, 1.04, 12.72], [0.75, 8.021, 7.982], [9.789, 7.436, 11.768], [1.81, 9.112, 12.178], [2.434, 0.303, 8.278], [7.294, 8.767, 10.77], [8.242, 7.944, 11.8], [2.245, 3.592, 11.052], [3.32, 4.35, 10.147], [5.025, 7.752, 8.803], [9.002, 6.321, 5.574], [6.048, 1.761, 10.433], [10.246, 2.674, 8.116], [9.034, 1.865, 12.288], [6.013, 2.256, 8.949], [9.653, 0.816, 13.336], [3.163, 4.462, 7.355], [10.251, 2.772, 9.756], [1.302, 4.648, 11.822], [6.485, 9.879, 11.6], [3.552, 1.296, 6.034], [1.809, 5.321, 7.053], [2.172, 0.136, 12.719], [9.44, 5.14, 6.602], [1.423, 5.681, 8.606], [2.34, 0.419, 6.668], [10.186, 4.563, 11.89], [8.935, 7.883, 5.934], [7.305, 10.165, 7.52], [1.728, 9.304, 10.554], [9.549, 3.348, 12.731], [4.047, 4.688, 8.747], [1.264, 8.144, 6.433], [5.156, 1.198, 8.052], [0.493, 4.634, 6.332], [6.23, 7.905, 9.905], [6.199, 0.95, 11.803], [9.435, 1.686, 10.694], [9.471, 5.82, 8.08], [0.996, 1.225, 6.262], [10.416, 8.448, 5.529], [9.66, 5.974, 12.485], [2.024, 6.709, 6.186], [6.22, 2.295, 5.924], [6.49, 9.203, 6.471], [7.465, 2.416, 8.24], [5.609, 8.139, 7.327], [10.271, 7.152, 10.252], [2.268, 9.375, 6.146], [1.326, 2.623, 10.127], [5.518, 10.246, 5.737], [5.108, 4.522, 23.848], [3.716, 4.516, 20.146], [7.592, 9.771, 22.08], [9.067, 2.771, 23.467], [9.981, 6.239, 19.506], [6.073, 8.091, 19.924], [0.965, 7.914, 20.207], [2.343, 2.768, 22.081], [5.11, 8.02, 23.844], [7.59, 2.772, 22.084], [10.315, 2.78, 21.88], [5.111, 1.021, 23.845], [1.404, 4.416, 14.624], [6.478, 4.522, 22.375], [5.068, 9.773, 21.888], [10.187, 6.785, 15.467], [6.796, 4.625, 16.227], [2.343, 6.268, 22.084], [2.668, 1.016, 23.895], [10.362, 1.023, 23.833], [8.951, 0.914, 19.689], [1.229, 4.518, 22.366], [8.256, 9.28, 17.886], [7.922, 8.022, 23.896], [2.667, 4.516, 23.896], [1.038, 1.235, 20.32], [3.06, 1.237, 16.478], [6.249, 0.974, 20.203], [2.242, 1.132, 18.648], [1.232, 8.017, 22.364], [5.064, 6.273, 21.889], [6.221, 4.579, 20.186], [3.545, 2.759, 18.442], [0.612, 5.482, 17.818], [7.466, 0.882, 18.314], [0.826, 4.51, 20.256], [6.605, 7.973, 17.871], [1.233, 1.017, 22.363], [7.923, 1.02, 23.894], [5.858, 10.052, 18.056], [0.995, 9.973, 18.525], [9.87, 9.414, 19.789], [4.954, 2.789, 19.811], [2.668, 8.019, 23.895], [0.932, 2.694, 18.279], [7.592, 6.271, 22.085], [2.345, 9.768, 22.078], [2.224, 4.399, 18.682], [2.044, 7.906, 16.676], [9.83, 9.681, 15.645], [10.361, 4.523, 23.84], [10.142, 2.687, 19.803], [10.363, 8.019, 23.836], [9.068, 6.269, 23.468], [5.063, 2.776, 21.89], [10.315, 6.272, 21.879], [7.921, 4.521, 23.898], [3.813, 2.767, 23.474], [9.069, 9.769, 23.465], [6.48, 1.02, 22.373], [10.318, 9.772, 21.879], [3.815, 9.767, 23.471], [3.541, 8.262, 19.974], [7.173, 4.761, 18.395], [3.682, 1.006, 20.11], [4.507, 6.37, 19.863], [3.815, 6.267, 23.474], [6.481, 8.021, 22.373], [4.787, 9.861, 19.847], [5.637, 6.184, 18.176], [2.837, 6.395, 18.684], [1.516, 5.896, 15.956], [8.886, 7.841, 20.215], [6.504, 2.758, 18.292], [9.422, 8.078, 16.521], [7.596, 7.508, 15.802], [9.633, 1.098, 15.304], [3.933, 9.89, 14.719], [2.917, 2.612, 12.163], [0.756, 1.881, 15.419], [8.246, 6.509, 18.036], [4.168, 7.946, 14.409], [2.787, 4.438, 16.741], [3.422, 9.839, 18.068], [5.926, 1.181, 16.071], [8.9, 4.325, 19.364], [2.074, 8.286, 18.483], [5.756, 7.22, 13.704], [3.292, 6.503, 14.99], [3.009, 8.22, 12.827], [6.334, 2.992, 15.198], [4.501, -0.071, 16.396], [4.487, 3.033, 14.812], [6.939, 5.959, 14.777], [8.91, 1.395, 17.068], [5.11, 8.428, 16.285], [2.537, 2.979, 15.39], [8.052, 2.257, 14.933], [10.432, 7.875, 18.125]]}, "run_times": ["melt and quench of 2 cells with the learned potential PET-MAD, 64 runs (171 atoms): 2,475 to 5,397 s each on 4 vCPUs (AMD EPYC, Intel Xeon).", "r²SCAN relaxation, 128 runs (171 atoms): 139 to 2,448 s each on 16 vCPUs (AMD EPYC, Intel Xeon).", "HSE06 single point, 4 runs (171 atoms): 484 to 1,053 s each on 16 vCPUs (AMD EPYC, Intel Xeon)."]}